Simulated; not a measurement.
{"formula": "KTl2TcI8", "space_group": "P2/m", "property": "magnetic ground state among collinear orders", "method": {"name": "r²SCAN+rVV10", "program": "dft", "known_error": "On oxides and halides that come out as metals without a U in our tests, it told rightly whether a magnet has a net moment or is an antiferromagnet in 25 of 44, and gave moments to 32 of 38 that have no magnetic order. Its competing phases and elements may have used any of our builds. Put on one zero, their energies agreed within 0.13 meV per atom in nine of ten, but about one magnetic run in fifty ended in another state."}, "notes": ["The moments are spins alone, and a site's is that within a sphere whose radius is about 0.4 of its atom's shortest bond. That holds only a third to three quarters of a 4d or 5d ion's spin.", "A label such as I2 counts that element's sites, in the structure's order.", "The values with spin–orbit coupling rest on a further run, with no atom moved and the spins started along c. All the others leave it out.", "Without a U, r²SCAN+rVV10 can turn an insulating oxide or halide with moments into a metal.", "r²SCAN+rVV10 can give a metal moments that are too large, or that the real one lacks, and can choose the wrong order."], "caution": "Some of these results are doubtful; see the notes after them.", "structure": {"cell": {"a": 6.917, "b": 9.625, "c": 7.627, "beta": 110.75}, "sites": [["K", "1a", 0, 0, 0], ["Tl", "2k", 0, 0.2398, 0.5], ["Tc", "1b", 0, 0.5, 0], ["I", "2m", 0.3109, 0, 0.7222], ["I", "2n", 0.2396, 0.5, 0.7842], ["I", "4o", 0.2553, 0.3008, 0.2217]], "relaxed_in": "r²SCAN+rVV10", "starting_structure": "a calculated one from the Alexandria database"}, "values": {"magnetic_order": "antiferromagnetic", "kind_of_order_is_decided_in_this_method": true, "net_moment_μB_per_formula_unit": 0.0, "site_moments_μB": {"Tc": [2.04, -2.04], "I2": [0.04, -0.04]}, "with_spin_orbit": {"sizes_of_spin_moments_μB": {"Tc": 2.01}}, "without_it_on_the_same_k_points": {"sizes_of_spin_moments_μB": {"Tc": 2.04}}, "list_of_orders": [{"order": "the ground state's order (spins opposed in all of the Tc–Tc pairs at 6.89 Å, all at 7.64 Å and all at 9.66 Å)", "energy_meV_per_magnetic_atom": -16.9}, {"order": "spins opposed in all of the Tc–Tc pairs at 6.89 Å, all at 7.64 Å and none at 9.66 Å", "energy_meV_per_magnetic_atom": -16.7}, {"order": "spins opposed in none of the Tc–Tc pairs at 6.89 Å, all at 7.64 Å and all at 9.66 Å", "energy_meV_per_magnetic_atom": -9.6}, {"order": "spins opposed in none of the Tc–Tc pairs at 6.89 Å, all at 7.64 Å and none at 9.66 Å", "energy_meV_per_magnetic_atom": -9.2}, {"order": "parallel spins", "energy_meV_per_magnetic_atom": 0}]}, "ground_state": {"method": "r²SCAN+rVV10", "program": "dft", "energy_above_hull_meV_per_atom": 63}, "notes_on_the_results": {"notes": ["By their coarse meshes of k-points, the list's energies can be several meV off.", "Spins are opposed in all of the Tc–Tc pairs at 6.92 Å and in all at 7.63 Å. The spins form alternating (1 1 −1) layers, 5.1 Å apart. With its spins parallel, the net moment is 2.22 μB per formula unit, which counts the spin outside the spheres too.", "This is the lowest state found from nine collinear starts. The list's distances and energies, per Tc, are from rougher runs with fewer k-points, on the structure relaxed from parallel spins. With the two compared states relaxed and with the full k-points, this state lies 19.0 meV per Tc below parallel spins. The list leaves out further states, from +3.9 up.", "The ground state's Fermi level lies about 0.3 eV below a gap of about 0.4 eV, with 2 holes between them for every 24 atoms."]}}